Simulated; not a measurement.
{"material": "KNbO₃/BaTiO₃ on SrTiO₃(001)", "family": "junctions of perovskite oxides", "design": {"substrate": "SrTiO3", "face": "001", "first": "KNbO3", "second": "BaTiO3"}, "junction": "KNbO₃/BaTiO₃ on SrTiO₃(001)", "structure": "perovskite", "substrate": "SrTiO₃", "face": "(001)", "method": {"program": "dft", "version": "0.2.0 for most permittivities and relaxations of superlattices", "settings": "PAW at 520 eV. Each layer is relaxed in r²SCAN as a strained bulk crystal. Its band edges are those of a dielectric-dependent hybrid, which is PBE0 with its share of exact exchange set once to the inverse of the layer's electronic permittivity in r²SCAN. r²SCAN adds the shifts from a finer k-mesh and from spin–orbit coupling. The potentials at the atoms of an r²SCAN superlattice line up the two layers, whose middles are held while the interfaces relax, and the barriers are the mean of its two interfaces'. The superlattice's two columns of octahedra can polarise along the growth in opposite directions, either way round. So its relaxation is continued to forces of 0.01 eV/Å, both as it stands and with the two columns' moves swapped, and the lower in energy is kept."}, "check_against_measurements": {"summary": "The barrier for holes was compared with five measured junctions (Schafranek et al., 2011; Treske et al., 2015; Baniecki et al., 2017; Kim et al., 2019; Hoffmann et al., 2026), which are too few for a verdict. Two of the five are photoemission values that their authors think 0.3 and 0.4 eV too small, and two more junctions were left out since laboratories disagree. Its mean error was 0.58 eV in a value, more than the measured values' mean size of 0.34 eV, and 0.43 eV in a change between two junctions, which beats predicting no change (0.73 eV) only through one of the five. Two barriers calculated as 1.1 eV were measured as 0.16 and 0.30 eV, and one calculated as −0.54 eV as 0.15 eV. HSE06, which hadn't been chosen beforehand, did better on the same five, with 0.37 eV in a value and 0.16 eV in a change. The barrier for electrons did worse than predicting no change, with a mean error of 1.2 eV on six junctions, whose values were derived from valence offsets and gaps, or from tunnelling fits that their authors call underestimates (Kim et al., 2017 and 2019; Cho et al., 2021). Alloys and the gaps are unchecked.", "properties": {"barrier for holes": {"bar": "missed, with too few cases, an error in a change of 0.43 eV, against a bar of 0.35 and 0.73 for predicting no change, and an error in a value of 0.58 eV, against a bar of 0.17", "least_change_taken_as_resolved": "0.75 eV"}}, "failed": {"barrier for electrons": "an error in a change of 0.83 eV, against a bar of 0.13 and 0.27 for predicting no change"}}, "caution": "Some of these results are doubtful; see the notes after them.", "definitions": "The barrier for electrons is the second layer's conduction edge less the first's, and that for holes is the first's valence edge less the second's. Of the four methods, the last is the result, and the only one that the check against measurements speaks of. The substrate only sets the lattice in the plane. Strain is positive under tension, against a lattice that in an alloy is interpolated linearly between calculated ones.", "barriers_from_the_first_layer_into_the_second_eV": {"r²SCAN": {"electrons": 0.346, "holes": -0.192}, "HSE06": {"electrons": 0.502, "holes": -0.174}, "dielectric-dependent hybrid": {"electrons": 0.421, "holes": -0.235}, "that hybrid with spin–orbit coupling": {"electrons": 0.449, "holes": -0.23}}, "calculated_alignment": "staggered (type II)", "layers": [{"material": "KNbO₃", "is_an_ordered_model_of_an_alloy": false, "strains_along_the_cell_vectors_in_the_plane_percent": [-2.26, -2.26], "principal_strains_in_the_plane_percent": [-2.26, -2.26], "strain_along_the_growth_percent": 0.91, "mean_bonds_A": {"Nb–O": 1.974}, "mean_B_O_B_angles_degrees": {"in the plane": 179.7, "across the plane": 179.9}, "electronic_permittivity_r2scan": 5.63, "share_of_exact_exchange": 0.178, "orbitals_of_the_edges_r2scan": {"valence": {"O 2p": 0.999}, "conduction": {"Nb 4d": 1.0}}, "gap_eV": {"r²SCAN": 2.002, "HSE06": 2.894, "dielectric-dependent hybrid": 3.028, "that hybrid with spin–orbit coupling": 2.983}, "structure_before_relaxing_A": {"symbols": ["O", "O", "O", "O", "O", "O", "O", "O", "O", "O", "O", "O", "Nb", "Nb", "Nb", "Nb", "K", "K", "K", "K"], "cell": [[5.524, 0.0, 0.0], [0.0, 5.524, 0.0], [0.0, 0.0, 8.102603]], "positions": [[1.2429, 1.5191, -0.202594], [4.0049, 1.2429, 0.202594], [1.5191, 4.2811, -0.202594], [4.2811, 4.0049, 0.202594], [0.276161, 0.0, 2.025651], [2.485839, 2.762, 2.025651], [1.2429, 1.5191, 4.253895], [4.0049, 1.2429, 3.848708], [1.5191, 4.2811, 4.253895], [4.2811, 4.0049, 3.848708], [-0.276161, 0.0, 6.076952], [3.038161, 2.762, 6.076952], [0.0, 0.0, 0.0], [2.762, 2.762, 0.0], [0.0, 0.0, 4.051302], [2.762, 2.762, 4.051302], [2.762, 0.0, 2.025651], [0.0, 2.762, 2.025651], [2.762, 0.0, 6.076952], [0.0, 2.762, 6.076952]]}, "structure_after_relaxing_A": {"symbols": ["O", "O", "O", "O", "O", "O", "O", "O", "O", "O", "O", "O", "Nb", "Nb", "Nb", "Nb", "K", "K", "K", "K"], "cell": [[5.524, 0.0, 0.0], [0.0, 5.524, 0.0], [0.0, 0.0, 8.064634]], "positions": [[1.378053, 1.383935, 8.0637], [4.140053, 1.378065, 0.000934], [1.383947, 4.145935, 8.0637], [4.145947, 4.140065, 0.000934], [0.001094, 0.00026, 2.016159], [2.760906, 2.76226, 2.016159], [1.378053, 1.383935, 4.033251], [4.140053, 1.378065, 4.031383], [1.383947, 4.145935, 4.033251], [4.145947, 4.140065, 4.031383], [5.522906, -0.00026, 6.048476], [2.763094, 2.76174, 6.048476], [0.0, -0.0, 0.0], [2.762, 2.762, 0.0], [0.0, -0.0, 4.032317], [2.762, 2.762, 4.032317], [2.762119, 2.6e-05, 2.016159], [-0.000119, 2.762026, 2.016159], [2.761881, -2.6e-05, 6.048476], [0.000119, 2.761974, 6.048476]]}}, {"material": "BaTiO₃", "is_an_ordered_model_of_an_alloy": false, "strains_along_the_cell_vectors_in_the_plane_percent": [-2.21, -2.21], "principal_strains_in_the_plane_percent": [-2.21, -2.21], "strain_along_the_growth_percent": 1.7, "mean_bonds_A": {"Ti–O": 1.979}, "mean_B_O_B_angles_degrees": {"in the plane": 180.0, "across the plane": 180.0}, "electronic_permittivity_r2scan": 6.0, "share_of_exact_exchange": 0.167, "orbitals_of_the_edges_r2scan": {"valence": {"O 2p": 1.0}, "conduction": {"Ti 3d": 1.0}}, "gap_eV": {"r²SCAN": 2.156, "HSE06": 3.223, "dielectric-dependent hybrid": 3.214, "that hybrid with spin–orbit coupling": 3.203}, "structure_before_relaxing_A": {"symbols": ["O", "O", "O", "O", "O", "O", "O", "O", "O", "O", "O", "O", "Ti", "Ti", "Ti", "Ti", "Ba", "Ba", "Ba", "Ba"], "cell": [[5.524, 0.0, 0.0], [0.0, 5.524, 0.0], [0.0, 0.0, 8.095968]], "positions": [[1.2429, 1.5191, -0.202422], [4.0049, 1.2429, 0.202422], [1.5191, 4.2811, -0.202422], [4.2811, 4.0049, 0.202422], [0.276169, 0.0, 2.023992], [2.485831, 2.762, 2.023992], [1.2429, 1.5191, 4.250406], [4.0049, 1.2429, 3.845562], [1.5191, 4.2811, 4.250406], [4.2811, 4.0049, 3.845562], [-0.276169, 0.0, 6.071976], [3.038169, 2.762, 6.071976], [0.0, 0.0, 0.0], [2.762, 2.762, 0.0], [0.0, 0.0, 4.047984], [2.762, 2.762, 4.047984], [2.762, 0.0, 2.023992], [0.0, 2.762, 2.023992], [2.762, 0.0, 6.071976], [0.0, 2.762, 6.071976]]}, "structure_after_relaxing_A": {"symbols": ["O", "O", "O", "O", "O", "O", "O", "O", "O", "O", "O", "O", "Ti", "Ti", "Ti", "Ti", "Ba", "Ba", "Ba", "Ba"], "cell": [[5.524, 0.0, 0.0], [0.0, 5.524, 0.0], [0.0, 0.0, 8.123792]], "positions": [[1.380992, 1.381013, 8.123798], [4.142992, 1.380987, -5e-06], [1.381008, 4.143013, 8.123798], [4.143008, 4.142987, -5e-06], [5e-06, 1.4e-05, 2.030948], [2.761995, 2.762014, 2.030948], [1.380992, 1.381013, 4.061891], [4.142992, 1.380987, 4.061901], [1.381008, 4.143013, 4.061891], [4.143008, 4.142987, 4.061901], [5.523995, -1.4e-05, 6.092844], [2.762005, 2.761986, 6.092844], [0.0, 0.0, 0.0], [2.762, 2.762, 0.0], [0.0, 0.0, 4.061896], [2.762, 2.762, 4.061896], [2.76201, 2.3e-05, 2.030948], [-1e-05, 2.762023, 2.030948], [2.76199, -2.3e-05, 6.092844], [1e-05, 2.761977, 6.092844]]}}], "superlattice": {"thicknesses_A": {"BaTiO₃": 22.3, "KNbO₃": 26.2}, "atoms_held": [1, 3, 6, 8, 11, 14, 17, 20, 23, 26, 29, 31, 34, 36, 39, 42, 45, 48, 51, 53, 56, 59, 63, 66, 70, 73, 76, 79, 82, 85, 89, 92, 95, 98, 102, 105, 108, 111, 115, 118], "structure_before_relaxing_A": {"symbols": ["O", "O", "O", "O", "O", "O", "O", "O", "O", "O", "O", "O", "O", "O", "O", "O", "O", "O", "O", "O", "O", "O", "O", "O", "O", "O", "O", "O", "O", "O", "O", "O", "O", "Ti", "Ti", "Ti", "Ti", "Ti", "Ti", "Ti", "Ti", "Ti", "Ti", "Ti", "Ba", "Ba", "Ba", "Ba", "Ba", "Ba", "Ba", "Ba", "Ba", "Ba", "Ba", "O", "O", "O", "O", "O", "O", "O", "O", "O", "O", "O", "O", "O", "O", "O", "O", "O", "O", "O", "O", "O", "O", "O", "O", "O", "O", "O", "O", "O", "O", "O", "O", "O", "O", "O", "O", "O", "O", "O", "Nb", "Nb", "Nb", "Nb", "Nb", "Nb", "Nb", "Nb", "Nb", "Nb", "Nb", "Nb", "Nb", "K", "K", "K", "K", "K", "K", "K", "K", "K", "K", "K", "K", "K"], "cell": [[5.524, 0.0, 0.0], [0.0, 5.524, 0.0], [0.0, 0.0, 48.550488]], "positions": [[1.380992, 1.381013, 6e-06], [1.380992, 1.381013, 8.123798], [1.380992, 1.381013, 16.24759], [4.142992, 1.380987, 8.123787], [4.142992, 1.380987, 16.247579], [1.381008, 4.143013, 6e-06], [1.381008, 4.143013, 8.123798], [1.381008, 4.143013, 16.24759], [4.143008, 4.142987, 8.123787], [4.143008, 4.142987, 16.247579], [5e-06, 1.4e-05, 2.030948], [5e-06, 1.4e-05, 10.15474], [5e-06, 1.4e-05, 18.278532], [2.761995, 2.762014, 2.030948], [2.761995, 2.762014, 10.15474], [2.761995, 2.762014, 18.278532], [1.380992, 1.381013, 4.061891], [1.380992, 1.381013, 12.185683], [1.380992, 1.381013, 20.309475], [4.142992, 1.380987, 4.061901], [4.142992, 1.380987, 12.185693], [4.142992, 1.380987, 20.309485], [1.381008, 4.143013, 4.061891], [1.381008, 4.143013, 12.185683], [1.381008, 4.143013, 20.309475], [4.143008, 4.142987, 4.061901], [4.143008, 4.142987, 12.185693], [4.143008, 4.142987, 20.309485], [5.523995, 5.523986, 6.092844], [5.523995, 5.523986, 14.216636], [2.762005, 2.761986, 6.092844], [2.762005, 2.761986, 14.216636], [2.762005, 2.761986, 22.340428], [0.0, 0.0, -0.0], [0.0, 0.0, 8.123792], [0.0, 0.0, 16.247584], [2.762, 2.762, 8.123792], [2.762, 2.762, 16.247584], [0.0, 0.0, 4.061896], [0.0, 0.0, 12.185688], [0.0, 0.0, 20.30948], [2.762, 2.762, 4.061896], [2.762, 2.762, 12.185688], [2.762, 2.762, 20.30948], [2.76201, 2.3e-05, 2.030948], [2.76201, 2.3e-05, 10.15474], [2.76201, 2.3e-05, 18.278532], [5.52399, 2.762023, 2.030948], [5.52399, 2.762023, 10.15474], [5.52399, 2.762023, 18.278532], [2.76199, 5.523977, 6.092844], [2.76199, 5.523977, 14.216636], [1e-05, 2.761977, 6.092844], [1e-05, 2.761977, 14.216636], [1e-05, 2.761977, 22.340428], [1.378053, 1.383935, 24.355652], [1.378053, 1.383935, 32.420286], [1.378053, 1.383935, 40.48492], [4.140053, 1.378065, 24.35752], [4.140053, 1.378065, 32.422154], [4.140053, 1.378065, 40.486788], [4.140053, 1.378065, 0.000934], [1.383947, 4.145935, 24.355652], [1.383947, 4.145935, 32.420286], [1.383947, 4.145935, 40.48492], [4.145947, 4.140065, 24.35752], [4.145947, 4.140065, 32.422154], [4.145947, 4.140065, 40.486788], [4.145947, 4.140065, 0.000934], [0.001094, 0.00026, 26.372745], [0.001094, 0.00026, 34.437379], [0.001094, 0.00026, 42.502013], [2.760906, 2.76226, 26.372745], [2.760906, 2.76226, 34.437379], [2.760906, 2.76226, 42.502013], [1.378053, 1.383935, 28.389837], [1.378053, 1.383935, 36.454471], [1.378053, 1.383935, 44.519105], [4.140053, 1.378065, 28.387969], [4.140053, 1.378065, 36.452603], [4.140053, 1.378065, 44.517237], [1.383947, 4.145935, 28.389837], [1.383947, 4.145935, 36.454471], [1.383947, 4.145935, 44.519105], [4.145947, 4.140065, 28.387969], [4.145947, 4.140065, 36.452603], [4.145947, 4.140065, 44.517237], [5.522906, 5.52374, 22.340428], [5.522906, 5.52374, 30.405062], [5.522906, 5.52374, 38.469696], [5.522906, 5.52374, 46.53433], [2.763094, 2.76174, 30.405062], [2.763094, 2.76174, 38.469696], [2.763094, 2.76174, 46.53433], [0.0, 0.0, 24.356586], [0.0, 0.0, 32.42122], [0.0, 0.0, 40.485854], [2.762, 2.762, 24.356586], [2.762, 2.762, 32.42122], [2.762, 2.762, 40.485854], [2.762, 2.762, -0.0], [0.0, 0.0, 28.388903], [0.0, 0.0, 36.453537], [0.0, 0.0, 44.518171], [2.762, 2.762, 28.388903], [2.762, 2.762, 36.453537], [2.762, 2.762, 44.518171], [2.762119, 2.6e-05, 26.372745], [2.762119, 2.6e-05, 34.437379], [2.762119, 2.6e-05, 42.502013], [5.523881, 2.762026, 26.372745], [5.523881, 2.762026, 34.437379], [5.523881, 2.762026, 42.502013], [2.761881, 5.523974, 22.340428], [2.761881, 5.523974, 30.405062], [2.761881, 5.523974, 38.469696], [2.761881, 5.523974, 46.53433], [0.000119, 2.761974, 30.405062], [0.000119, 2.761974, 38.469696], [0.000119, 2.761974, 46.53433]]}, "structure_after_relaxing_A": {"symbols": ["O", "O", "O", "O", "O", "O", "O", "O", "O", "O", "O", "O", "O", "O", "O", "O", "O", "O", "O", "O", "O", "O", "O", "O", "O", "O", "O", "O", "O", "O", "O", "O", "O", "Ti", "Ti", "Ti", "Ti", "Ti", "Ti", "Ti", "Ti", "Ti", "Ti", "Ti", "Ba", "Ba", "Ba", "Ba", "Ba", "Ba", "Ba", "Ba", "Ba", "Ba", "Ba", "O", "O", "O", "O", "O", "O", "O", "O", "O", "O", "O", "O", "O", "O", "O", "O", "O", "O", "O", "O", "O", "O", "O", "O", "O", "O", "O", "O", "O", "O", "O", "O", "O", "O", "O", "O", "O", "O", "O", "Nb", "Nb", "Nb", "Nb", "Nb", "Nb", "Nb", "Nb", "Nb", "Nb", "Nb", "Nb", "Nb", "K", "K", "K", "K", "K", "K", "K", "K", "K", "K", "K", "K", "K"], "cell": [[5.524, 0, 0], [0, 5.524, 0], [0, 0, 48.550488]], "positions": [[1.374265, 1.371892, 0.064404], [1.380992, 1.381013, 8.123798], [1.39025, 1.407566, 16.241391], [4.142992, 1.380987, 8.123787], [4.133262, 1.407464, 16.241229], [1.373848, 4.146107, 0.064894], [1.381008, 4.143013, 8.123798], [1.387351, 4.155356, 16.242253], [4.143008, 4.142987, 8.123787], [4.13623, 4.155243, 16.242324], [5.523697, 5.521636, 2.021911], [5e-06, 1.4e-05, 10.15474], [-8e-06, 0.008928, 18.223404], [2.76157, 2.758318, 2.124111], [2.761995, 2.762014, 10.15474], [2.762019, 2.769823, 18.311123], [1.374169, 1.361994, 4.092276], [1.380992, 1.381013, 12.185683], [1.375761, 1.421178, 20.295459], [4.149219, 1.362038, 4.092298], [4.142992, 1.380987, 12.185693], [4.148635, 1.421386, 20.295494], [1.376428, 4.134907, 4.092437], [1.381008, 4.143013, 12.185683], [1.36633, 4.168837, 20.298565], [4.147004, 4.134808, 4.092416], [4.143008, 4.142987, 12.185693], [4.157857, 4.168892, 20.298484], [5.523917, 5.521925, 6.096434], [5.523995, 5.523986, 14.216636], [2.761905, 2.759414, 6.130576], [2.762005, 2.761986, 14.216636], [2.761957, 2.770674, 22.397971], [5.525933, 5.528044, 48.632878], [0, 0, 8.123792], [5.524466, -0.031157, 16.289721], [2.762, 2.762, 8.123792], [2.762425, 2.733292, 16.184059], [0.000309, 0.020107, 4.134894], [0, 0, 12.185688], [0.00013, 5.47118, 20.377483], [2.762285, 2.783348, 4.055528], [2.762, 2.762, 12.185688], [2.762142, 2.708633, 20.208094], [2.762304, 0.002924, 2.077144], [2.76201, 2.3e-05, 10.15474], [2.762145, 5.511529, 18.290176], [5.524051, 2.764787, 2.077206], [5.52399, 2.762023, 10.15474], [5.52409, 2.75235, 18.264834], [2.76202, 0.002318, 6.113247], [2.76199, 5.523977, 14.216636], [5.523988, 2.76478, 6.113265], [1e-05, 2.761977, 14.216636], [0.000415, 2.748677, 22.240824], [1.357704, 1.412893, 24.365878], [1.378053, 1.383935, 32.420286], [1.398904, 1.363401, 40.489799], [4.165119, 1.411884, 24.365944], [4.140053, 1.378065, 32.422154], [4.119843, 1.360932, 40.489974], [4.147798, 1.372021, 0.064379], [1.382285, 4.15856, 24.36472], [1.383947, 4.145935, 32.420286], [1.373664, 4.107964, 40.488798], [4.140305, 4.159313, 24.364715], [4.145947, 4.140065, 32.422154], [4.146178, 4.10986, 40.490306], [4.148413, 4.145903, 0.064427], [5.524416, 0.006255, 26.366849], [0.001094, 0.00026, 34.437379], [-0.002465, 5.519721, 42.476336], [2.761899, 2.769838, 26.408697], [2.760906, 2.76226, 34.437379], [2.759841, 2.75893, 42.514043], [1.362483, 1.407404, 28.398748], [1.378053, 1.383935, 36.454471], [1.360425, 1.391802, 44.533794], [4.160313, 1.404988, 28.398254], [4.140053, 1.378065, 36.452603], [4.11689, 1.369668, 44.533337], [1.392531, 4.177836, 28.397926], [1.383947, 4.145935, 36.454471], [1.359891, 4.127504, 44.534555], [4.133661, 4.175438, 28.397459], [4.145947, 4.140065, 36.452603], [4.118418, 4.148977, 44.533542], [5.524101, 0.005798, 22.343141], [5.523484, 0.003674, 30.406055], [5.522906, 5.52374, 38.469696], [-0.001712, -0.001663, 46.548239], [2.762633, 2.767134, 30.419438], [2.763094, 2.76174, 38.469696], [2.758798, 2.760131, 46.562862], [0.001138, 5.493741, 24.418621], [0, 0, 32.42122], [5.528011, 0.038135, 40.558614], [2.763012, 2.731776, 24.308094], [2.762, 2.762, 32.42122], [2.766023, 2.796998, 40.407851], [2.763078, 2.764756, 48.42979], [-1.9e-05, 5.477606, 28.438758], [0, 0, 36.453537], [0.032333, 5.525559, 44.662706], [2.761906, 2.713685, 28.362969], [2.762, 2.762, 36.453537], [2.793567, 2.763513, 44.399418], [2.762389, -0.012684, 26.387373], [2.762119, 2.6e-05, 34.437379], [2.765576, 5.52819, 42.503756], [5.523982, 2.750599, 26.40011], [5.523881, 2.762026, 34.437379], [0.007806, 2.769232, 42.503895], [2.762532, 5.513583, 22.249569], [2.762044, -0.006884, 30.415006], [2.761881, 5.523974, 38.469696], [2.770055, 5.523942, 46.566836], [-1e-06, 2.753813, 30.415442], [0.000119, 2.761974, 38.469696], [5.526612, 2.762035, 46.566793]]}}, "notes_on_the_results": {"warnings": "An alloy is one small ordered cell, the interfaces are undoped, and the atoms don't vibrate. Whether a layer could be grown, or would relax its strain, separate or take another structure, is untested. Each bulk layer keeps a centre of inversion, so a ferroelectric is calculated unpolarised. The superlattice's free planes can polarise. In five junctions with a titanate, barring their moves in the plane changed the r²SCAN line-up by up to 0.05 eV. Relaxed in the DFT code's r²SCAN, eleven alloys' lattice constants lay from 0.1% below to 0.8% above the interpolated ones, so an alloy's strains can be out by that much. Two B cations in equal amounts are in rock-salt order, whose gap may be far from a random alloy's. The layers share an AO plane at one interface and a BO₂ plane at the other, and the barriers are the mean of the two. Those planes leave no charge even where the cations' valences differ, so any electron gas is left out. In r²SCAN this superlattice's other arrangement of its columns is only 0.016 eV higher, and gives barriers that differ by 0.17 eV (6% of the narrower gap)."}, "run_times": ["r²SCAN relaxation of a strained layer in the DFT code, 4 runs (20 atoms): 18 to 36 s each on 16 vCPUs (AMD EPYC, Intel Xeon).", "r²SCAN bands and permittivity of a strained layer in the DFT code, 2 runs (20 atoms): 29 to 104 s each on 16 vCPUs (AMD EPYC, Intel Xeon).", "r²SCAN, HSE06, dielectric-dependent hybrid and spin–orbit levels of a strained layer in the DFT code, 2 runs (20 atoms): 61 to 104 s each on 16 vCPUs (AMD EPYC).", "r²SCAN relaxation of the superlattice (120 atoms): 328 s on 16 vCPUs (Intel Xeon).", "further r²SCAN relaxation of the superlattice, with the first relaxation's settings but an f_tol of 0.01 eV/Å, 2 runs (120 atoms): 334 to 516 s each on 16 vCPUs (Intel Xeon)."]}